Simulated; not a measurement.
{"formula": "LaAu2Sn2", "space_group": "P4/nmm", "property": "optical response and colour of a metal", "method": {"name": "r²SCAN", "program": "dft", "known_error": "In our tests on 21 metals, its reflectance near 633 nm missed the measured one by 4 percentage points in the median, but by 19 to 28 in copper, TiN and AuAl₂, and in an earlier test by 38 in VN."}, "notes": ["The spectrum is that of independent particles, without local fields or spin–orbit coupling. The free electrons' damping isn't calculated, but taken as 0.1 eV. The transitions between bands are smeared by 0.1 eV, and their lifetimes, which would smooth peaks and dips, are left out.", "A reflectance is a flat surface's at normal incidence, and the colour is that of its mirror reflection in daylight. They and ε are means over polarisations. The film is free-standing and has that mean ε, and the sunlight is AM1.5G. The sphere is far smaller than the wavelength, and a value for a range is a mean over photon energy.", "r²SCAN puts the filled d bands of Au too high, so any transitions from them begin too low, in a true metal by some tenths of an eV. r²SCAN misplaces the f levels of La, so the transitions from or to them are unreliable.", "The lowest plasmon is taken as the first energy at which ε₁ rises through zero with an ε₂ under 2, or under 5 if that zero is sharp. The strongest peak of energy loss can lie far higher. Over 8 eV ε₁ often grazes zero, so the plasmon can be many eV wide, and another zero could have counted. Its energy hasn't been tested against measurement."], "structure": {"origin_choice": 2, "cell": {"a": 4.676, "c": 11.2}, "sites": [["La", "2c", 0.25, 0.25, 0.2338], ["Au", "2a", 0.75, 0.25, 0], ["Au", "2c", 0.25, 0.25, 0.6353], ["Sn", "2b", 0.75, 0.25, 0.5], ["Sn", "2c", 0.25, 0.25, 0.8709]], "relaxed_in": "r²SCAN", "starting_structure": "a calculated one from the Open Quantum Materials Database"}, "values": {"unscreened_plasma_energy_of_free_electrons_eV": 4.42, "least_unscreened_plasma_energy_over_polarisations_eV": 3.43, "polarisation_of_plasmon_and_onset": "across c", "lowest_plasmon_eV": 11.76, "interband_onset_eV": null, "reflectance_percent": {"450 nm": 55, "550 nm": 56, "633 nm": 57, "650 nm": 57}, "permittivity_at_633_nm": {"ε1": -2.0, "ε2": 22}, "interband_ε2": {"0.5 eV": 44, "0.75 eV": 30, "1 eV": 24, "1.25 eV": 23, "1.5 eV": 25, "2 eV": 21, "3 eV": 13, "5 eV": 6.9}, "plasmonic_quality_−ε1/ε2_at_633_nm": 0.09, "colour_CIELAB": {"L*": 80, "a*": 0, "b*": 1, "C*": 1}, "sunlight_absorbed_by_an_opaque_piece_percent": 41, "daylight_through_a_10_nm_film_percent": 22, "width_of_hyperbolic_range_eV": 0.0, "absorption_of_a_small_sphere_in_water_um2_per_um3": {"400 to 700 nm": 15, "700 to 1350 nm": 5.6}, "mean_interband_ε2_from_800_to_2500_nm": 27}, "ground_state": {"method": "r²SCAN", "program": "dft", "energy_above_hull_meV_per_atom": 0, "magnetic_order": "none"}, "notes_on_the_results": {"notes": ["The free electrons' plasma energy is 4.42 eV (4.8 across c and 3.4 along c). The plasmon is given for light polarised across c, where the crystal conducts best. That polarisation's ε₁ first rises through zero at 1.35 eV, but with an ε₂ of 23 that is too damped to count as a plasmon. The lowest zero that is sharp, or has little loss, is the plasmon at 11.76 eV.", "For light polarised across c, the ε₂ of the transitions between bands is already over 1 at 0.3 eV, the lowest energy that is looked at, so no onset is given. A clear window, in which it stays under 1 just above the plasmon, is looked for only where the plasmon lies under 5 eV.", "At 633 nm, by axis, ε is −3.6 + 23i across c and 1.0 + 20i along c. Depending on the polarisation, it reflects 59% across c and 53% along c, a contrast of 6 points.", "The absorption of a small sphere of it in water has no strong, clear peak between 0.5 and 5 eV, but rises to 78 μm² per μm³ by 5 eV. The sphere's plasmon needs ε₁ near −3.5 and a small ε₂.", "From 1.64 eV to 2.27 eV, ε₁ is negative for one polarisation and positive for another, and that is the widest of several such stretches. But to count as hyperbolic it has to be larger in size than ε₂ in both, and no such range is 0.05 eV wide. Within that stretch it comes nearest at 1.84 eV, where ε is −2.7 + 25i across c and 1.2 + 21i along c."]}, "run_times": {"this_property": ["r²SCAN single point with independent-particle optics (10 atoms, 256 k-points, 128-point k-mesh for the optics, 171 bands, k·p interpolation between the k-points): 2.5 min on 4 vCPUs (AMD EPYC)."]}}